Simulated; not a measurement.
{"formula": "FeCu3", "space_group": "P-6m2", "property": "optical response and colour of a metal", "method": {"name": "r²SCAN", "program": "dft", "known_error": "In our tests on 21 metals, its reflectance near 633 nm missed the measured one by 4 percentage points in the median, but by 19 to 28 in copper, TiN and AuAl₂, and in an earlier test by 38 in VN."}, "notes": ["The spectrum is that of independent particles, without local fields or spin–orbit coupling. The free electrons' damping isn't calculated, but taken as 0.1 eV. The transitions between bands are smeared by 0.1 eV, and their lifetimes, which would smooth peaks and dips, are left out.", "A reflectance is a flat surface's at normal incidence, and the colour is that of its mirror reflection in daylight. They and ε are means over polarisations. The film is free-standing and has that mean ε, and the sunlight is AM1.5G. The sphere is far smaller than the wavelength, and a value for a range is a mean over photon energy.", "r²SCAN puts the filled d bands of Cu too high, so any transitions from them begin too low, in a true metal by some tenths of an eV. These are the figures of the magnetic order that is given, and can change much with that order. The plasma energy and colour can be far off if the moments are false.", "The lowest plasmon is taken as the first energy at which ε₁ rises through zero with an ε₂ under 2, or under 5 if that zero is sharp. The strongest peak of energy loss can lie far higher. Over 8 eV ε₁ often grazes zero, so the plasmon can be many eV wide, and another zero could have counted. Its energy hasn't been tested against measurement.", "The remaining notes are on the crystal's structure and ground state.", "r²SCAN puts the magnetic metals Cr, Fe and Co too low in energy beside many of their compounds, so one that has been made can seem unstable, most of all where that element is among its competing phases.", "r²SCAN can give a metal moments that are too large, or that the real one lacks, and can choose the wrong order."], "structure": {"cell": {"a": 2.528, "c": 8.409}, "sites": [["Fe", "1a", 0, 0, 0], ["Cu", "1b", 0, 0, 0.5], ["Cu", "2h", "1/3", "2/3", 0.2526]], "relaxed_in": "r²SCAN", "starting_structure": "a calculated one from the Alexandria database"}, "values": {"unscreened_plasma_energy_of_free_electrons_eV": 7.05, "least_unscreened_plasma_energy_over_polarisations_eV": 6.47, "polarisation_of_plasmon_and_onset": "across c", "lowest_plasmon_eV": 13.33, "interband_onset_eV": null, "reflectance_percent": {"450 nm": 57, "550 nm": 59, "633 nm": 62, "650 nm": 63}, "permittivity_at_633_nm": {"ε1": -8.3, "ε2": 16}, "interband_ε2": {"0.5 eV": 53, "0.75 eV": 34, "1 eV": 28, "1.25 eV": 18, "1.5 eV": 15, "2 eV": 15, "3 eV": 12, "5 eV": 5.6}, "plasmonic_quality_−ε1/ε2_at_633_nm": 0.51, "colour_CIELAB": {"L*": 81, "a*": 2, "b*": 2, "C*": 3}, "sunlight_absorbed_by_an_opaque_piece_percent": 30, "daylight_through_a_10_nm_film_percent": 28, "width_of_hyperbolic_range_eV": 0.0, "absorption_of_a_small_sphere_in_water_um2_per_um3": {"400 to 700 nm": 18, "700 to 1350 nm": 4.5}, "mean_interband_ε2_from_800_to_2500_nm": 28}, "ground_state": {"method": "r²SCAN", "program": "dft", "energy_above_hull_meV_per_atom": 95, "magnetic_order": "ferromagnetic"}, "notes_on_the_results": {"notes": ["The free electrons' plasma energy is 7.05 eV (7.3 across c and 6.5 along c). The plasmon is given for light polarised across c, where the crystal conducts best. That polarisation's ε₁ first rises through zero at 9.18 eV, but with an ε₂ of 2.3 that is too damped to count as a plasmon. With such a loss a zero counts only if its width is under a fifth of its energy, and this one's width is 9.01 eV. The lowest zero that is sharp, or has little loss, is the plasmon at 13.33 eV.", "For light polarised across c, the ε₂ of the transitions between bands is already over 1 at 0.3 eV, the lowest energy that is looked at, so no onset is given. A clear window, in which it stays under 1 just above the plasmon, is looked for only where the plasmon lies under 5 eV.", "At 633 nm, depending on the polarisation, it reflects 64% across c and 57% along c, a contrast of 7 points.", "The absorption of a small sphere of it in water has no strong, clear peak between 0.5 and 5 eV, but rises to 84 μm² per μm³ by 5 eV. The sphere's plasmon needs ε₁ near −3.5 and a small ε₂."]}, "run_times": {"this_property": ["r²SCAN single point with independent-particle optics (4 atoms, 5,408 k-points, 61 bands, k·p interpolation between the k-points, spin-polarised): 4.4 min on 4 vCPUs (Intel Xeon)."]}}